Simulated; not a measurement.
{"formula": "RuAl6", "space_group": "Cmcm", "property": "Bader charges", "method": {"name": "r²SCAN, with Bader's analysis of the density", "program": "our DFT code", "known_error": "In our tests on over 100 crystals, our DFT code's and VASP's mean charges of an element differed by 0.01 e in the median, and by about 0.3 e at most, in perchlorates, where our DFT code's match a calculation with all the electrons."}, "notes": ["Sites are numbered by element in the order of the structure's list, and are given only where an element's atoms differ by 0.05 e or more.", "A Bader charge is not an oxidation state: in a salt it's usually smaller, and in an alloy it also counts how the atoms share the space.", "Our own script averages the atoms' charges, and gives any maximum of the density on a bond between two like atoms of a non-metal or metalloid to those atoms.", "Electrons between the atoms, as in an electride, count as an atom's unless the density has a maximum there."], "values": {"mean_charges_e": {"Ru": -5.43, "Al": 0.91}, "charges_of_unlike_sites_e": {"Al1": 0.84, "Al2": 0.62, "Al3": 1.25}, "mean_basin_volumes_Å3": {"Ru": 37.9, "Al": 11.8}}, "structure": {"cell": {"a": 7.465, "b": 6.505, "c": 8.945}, "sites": [["Ru", "4c", 0, 0.0349, 0.25], ["Al", "8e", 0.1806, 0, 0], ["Al", "8f", 0, 0.3577, 0.0988], ["Al", "8g", 0.1805, 0.7007, 0.25]], "relaxed_in": "r²SCAN", "starting_structure": "a calculated one from the Materials Project"}, "ground_state": {"method": "r²SCAN", "program": "our DFT code", "energy_above_hull_meV_per_atom": 0, "magnetic_order": "none"}, "run_times": {"this_property": ["Our DFT code, r²SCAN single point with Bader charges (14 atoms, 400 k-points): 12 s on 16 vCPUs (AMD EPYC)."]}}